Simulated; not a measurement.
{"formula": "La2RhPtSi4", "space_group": "Amm2", "property": "relaxed structure and formation energy", "method": {"name": "r²SCAN", "program": "dft", "known_error": "On alloys and other crystals with few anions or none in our tests, it missed measured formation enthalpies by 0.05 eV per atom and volumes by 1.5% on average. Its competing phases and elements may have used any of our builds. Put on one zero, their energies agreed within 0.13 meV per atom in nine of ten, but about one magnetic run in fifty ended in another state."}, "notes": ["A learned potential took the relaxation's first steps, and DFT finished it. No distortion of lower symmetry was looked for, except any that an order of spins or orbitals brings, so the crystal may be unstable against one.", "The values with spin–orbit coupling rest on a further run, with no atom moved and the spins started along c. All the others leave it out.", "The hull is built from a list of measured and predicted phases of these elements, in the same method. Most of those were relaxed by a learned potential and then loosely by DFT, which in a few left the potential's cell as it was.", "In our tests the cohesive energies of 22 transition metals missed by 0.4 eV per atom on average, and a compound carries its elements' errors in proportion.", "The states at the Fermi level are averaged over about 0.1 eV.", "A label such as La1 counts that element's sites, in the structure's order.", "The formation energy is relative to double hcp La, fcc Rh, fcc Pt and diamond Si.", "Our list of phases has no other structure of this formula, so none was compared.", "The magnetic orders were compared without spin–orbit coupling, which is strong on Rh, and can change which is lowest."], "caution": "Some of these results are doubtful; see the notes after them.", "values": {"formation_energy_eV_per_atom": -0.973, "energy_above_hull_meV_per_atom": 85, "cohesive_energy_eV_per_atom": 5.68, "band_gap_eV": 0.0, "states_at_fermi_level_per_eV_per_atom": 0.46, "unenhanced_sommerfeld_coefficient_mJ_per_K2_per_mol_of_atoms": 1.08, "density_g_per_cm3": 7.45, "volume_Å3_per_atom": 19.19, "magnetic_order": "ferromagnetic", "kind_of_order_is_decided_in_this_method": false, "net_moment_μB_per_formula_unit": 0.72, "formation_energy_with_spin_orbit_eV_per_atom": -0.969, "band_gap_with_spin_orbit_eV": 0.0, "states_at_fermi_level_with_spin_orbit_per_eV_per_atom": 0.47, "dimensions_of_bonding": 3, "is_polar": true, "nearest_neighbours_Å": {"Si–Si": 2.42, "Pt–Si": 2.43, "Rh–Si": 2.43, "La–Si": 3.18}, "neighbours": {"La1 and La2": "10 Si at 3.18 to 3.27 Å, 2 Pt at 3.30 to 3.36 Å and 2 Rh at 3.30 to 3.36 Å [1 more Si at 3.81 to 3.82 Å]", "Rh": "4 Si (2 at 2.43 and 2 at 2.46 Å), 4 Pt at 2.98 Å and 4 La (2 at 3.30 and 2 at 3.36 Å)", "Pt": "4 Si (2 at 2.43 and 2 at 2.45 Å), 4 Rh at 2.98 Å and 4 La (2 at 3.30 and 2 at 3.36 Å)", "Si1 and Si4": "3 Si at 2.42 to 2.46 Å and 6 La at 3.18 to 3.19 Å", "Si2 and Si3": "2 Pt at 2.43 to 2.45 Å, 2 Rh at 2.43 to 2.46 Å, 1 Si at 2.46 Å and 4 La at 3.27 Å [1 more La at 3.81 to 3.82 Å]"}, "lowest_mixture_of_other_formulas": [{"formula": "La2Rh3Si5", "space_group": "Ibam", "share_of_atoms": 0.417, "formation_energy_eV_per_atom": -0.997, "structure_is_from": "the Materials Project"}, {"formula": "LaPtSi2", "space_group": "Cmcm", "share_of_atoms": 0.333, "formation_energy_eV_per_atom": -1.101, "structure_is_from": "the Materials Project"}, {"formula": "La2PtSi3", "space_group": "P6/mmm", "share_of_atoms": 0.25, "formation_energy_eV_per_atom": -1.102, "structure_is_from": "our own calculations"}], "energy_above_that_mixture_meV_per_atom": 85}, "structure": {"cell": {"a": 4.165, "b": 4.268, "c": 17.27}, "sites": [["La", "2a", 0, 0, 0], ["La", "2b", 0.5, 0, 0.2017], ["Rh", "2a", 0, 0, 0.3497], ["Pt", "2b", 0.5, 0, 0.8521], ["Si", "2a", 0, 0, 0.6365], ["Si", "2a", 0, 0, 0.779], ["Si", "2b", 0.5, 0, 0.4221], ["Si", "2b", 0.5, 0, 0.5647]], "relaxed_in": "r²SCAN", "before_relaxation": {"source": "a calculated one from the Open Quantum Materials Database", "space_group": "Amm2", "cell": {"a": 4.177, "b": 4.256, "c": 17.319}, "sites": [["La", "2a", 0, 0, 0], ["La", "2b", 0.5, 0, 0.2005], ["Rh", "2a", 0, 0, 0.349], ["Pt", "2b", 0.5, 0, 0.8516], ["Si", "2a", 0, 0, 0.6358], ["Si", "2a", 0, 0, 0.7773], ["Si", "2b", 0.5, 0, 0.4227], ["Si", "2b", 0.5, 0, 0.5642]]}}, "notes_on_the_results": {"notes": ["The magnetic order is undecided, since the lowest states are too close to rank with confidence. DFT often gives a metal weak moments that the real one lacks, so this one's may not be real."]}, "run_times": {"relaxation_and_ground_state": ["The learned potential PET-MAD, first guess at the structure, which DFT may not use (8 atoms): 12 s on 4 vCPUs (AMD EPYC).", "r²SCAN single point, 7 runs (8 atoms): from 17 s (192 k-points, light settings) to 42 s (192 k-points, spin-polarised, light settings) on 4 vCPUs (Intel Xeon), summing to 3.5 min.", "r²SCAN single point, 9 runs (spin-polarised): from 7 s (16 atoms, 96 k-points, light settings) to 27 s (16 atoms, 288 k-points) on 16 vCPUs, summing to 2.3 min.", "r²SCAN relaxation, 3 runs (spin-polarised): from 19 s (8 atoms, 280 k-points, 5 steps) to 36 s (16 atoms, 288 k-points, 4 steps) on 16 vCPUs (AMD EPYC), summing to 87 s.", "r²SCAN single point with band energies (8 atoms, 576 k-points, bands at 254 k-points, spin-polarised): 25 s on 16 vCPUs (AMD EPYC).", "r²SCAN single point with density of states (8 atoms, 189 k-points, 1,512-point k-mesh for the density of states, spin-polarised): 16 s on 16 vCPUs (AMD EPYC).", "r²SCAN+SOC single point with density of states (8 atoms, 189 k-points, 1,512-point k-mesh for the density of states): 45 s on 16 vCPUs (AMD EPYC).", "Together these used 98 vCPU-minutes."]}}